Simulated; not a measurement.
{"formula": "MnZn6Ga", "space_group": "Amm2", "property": "orbital make-up of the electronic states", "method": {"name": "r²SCAN, with Löwdin's projections of the states", "program": "our DFT code", "known_error": "In our tests on 61 crystals, our DFT code and VASP agreed within 0.05 eV on a centre and 1 point on a share nine times in ten, but another choice of orbitals often changes a share by 10 to 60% of itself, and typically moves a centre by 0.1 eV, or by 0.3 for an early metal's d and 0.7 for a metal's p."}, "notes": ["Our DFT code projects the states on free atoms' orbitals, made orthogonal by Löwdin's method, and our own script averages over energy, so counts and shares are approximate.", "A shell's centre is the mean energy of the middle 80% of its filled states, over all its element's atoms, and its marks are the means around their 10% and 90% points. Its count includes its share of the bonds, so a formally empty shell has one too.", "In our tests against measurement (in arXiv:1505.05245 and arXiv:2007.11150), r²SCAN put the d states of Zn and Cd 1.6 to 3.2 eV too high.", "Energies are from the Fermi level, and states are counted down to −12 eV, or −17 for Zn 3d, Ga 4s and Ga 4p. A shell may have gaps between its marks, so its centre is a mean and needn't be a level. Weight in a distant band can pull a mark far out, and the centre too.", "Densities of states are of both spins, and are converged to about 5%, except beside narrow peaks and in dips. Those at the Fermi level are averaged over about 0.1 eV, so beside a steep edge they take in its tail.", "The remaining notes are on the crystal's structure and ground state.", "r²SCAN can give a metal moments that are too large, or that the real one lacks, and can choose the wrong order."], "caution": "Some of these results are doubtful; see the notes after them.", "values": {"filled_shells": {"Mn 3d": {"electrons_per_atom": 5.8, "centre_eV": -3.03, "lower_mark_eV": -4.6, "upper_mark_eV": -1.1}, "Zn 3d": {"electrons_per_atom": 10.0, "centre_eV": -7.89, "lower_mark_eV": -8.5, "upper_mark_eV": -7.4}, "Ga 4s": {"electrons_per_atom": 1.6, "centre_eV": -6.89, "lower_mark_eV": -10.2, "upper_mark_eV": -2.0}, "Ga 4p": {"electrons_per_atom": 3.4, "centre_eV": -4.03, "lower_mark_eV": -8.4, "upper_mark_eV": -0.8}}, "states_at_the_fermi_level_per_eV_per_atom": 0.31, "mean_states_per_eV_per_atom_in_ranges_from_the_fermi_level": {"−1.5 to 0 eV": 0.33, "−0.3 to 0 eV": 0.33, "0 to 0.3 eV": 0.31, "0 to 1.5 eV": 0.38}, "shares_at_the_fermi_level_percent": {"Mn 3d": 23, "Ga 4p": 13, "Zn 3d": 2, "Ga 4s": 2, "the rest": 59}, "states_at_the_fermi_level_per_eV_per_atom_of_its_element": {"Mn 3d": 0.56, "Zn 3d": 0.01, "Ga 4s": 0.06, "Ga 4p": 0.33}}, "structure": {"cell": {"a": 3.856, "b": 7.7, "c": 7.798}, "sites": [["Mn", "2a", 0, 0, 0], ["Zn", "2a", 0, 0, 0.4952], ["Zn", "2b", 0.5, 0, 0.2456], ["Zn", "4d", 0, 0.2462, 0.2512], ["Zn", "4e", 0.5, 0.248, 0.5048], ["Ga", "2b", 0.5, 0, 0.7611]], "relaxed_in": "r²SCAN", "starting_structure": "a calculated one from the Alexandria database"}, "ground_state": {"method": "r²SCAN", "program": "our DFT code", "energy_above_hull_meV_per_atom": 57, "magnetic_order": "antiferromagnetic"}, "notes_on_the_results": {"notes": ["Within 1.5 eV of the Fermi level the density of states, per eV and atom and averaged over about 0.1 eV, is highest (0.46) at +1.25 eV. Within 1.5 eV of the Fermi level it is lowest (0.29) at +0.10 eV.", "The rest of the states lies in shells that aren't named, such as most elements' outer s, or in no orbital, as between the atoms. At the Fermi level it is so large that the named shells are a poor description. Most metals' empty p shells aren't projected on, so their neighbours' counts and shares take in part of that weight.", "The remaining notes are on the crystal's structure and ground state.", "In its magnetic order, a distortion strains the crystal by up to 2.7% and shifts atoms by up to 0.02 Å, which is averaged out in the structure that is given."]}, "run_times": {"this_property": ["Our DFT code, r²SCAN single point with density of states (16 atoms, 252 k-points, 1,452-point k-mesh for the density of states, spin-polarised): 2.6 min on 16 vCPUs (AMD EPYC)."]}}